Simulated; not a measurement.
{"formula": "TbMnO3", "space_group": "Pnma", "property": "relaxed structure and ground state", "method": {"name": "r²SCAN+D4", "program": "our DFT code", "in_general": "The crystal is relaxed with density functional theory in our DFT code, a plane-wave PAW code, using r²SCAN+D4, with spin. That is r²SCAN, a meta-GGA functional, with the D4 correction for dispersion forces. DFT starts from a learned potential's guess (PET-MAD or PET-OMat) where that lies near the starting structure, and from the starting structure too where the guess goes far. A few collinear magnetic orders are tried wherever a moment survives, and the relaxation keeps the starting symmetry unless such an order lowers it. All this is at 0 K, for perfectly ordered crystals, without zero-point energy, spin–orbit coupling or a Hubbard U. D4 adds an attraction between pairs of atoms, whose strength goes by their elements, their numbers of neighbours and their estimated charges, and a term for triples. For many elements the pairs' strength can change abruptly with the number of neighbours, which put steps of up to 40 meV per atom in the energies of their measured crystals as we scaled the cells. Such steps turned up with Be, Na, Mg, K, Ca, Cr, Mn, Fe, Co, Ni, Rb, Sr, Tc, Ru, Pd, In, Sn, Cs, Ba, Eu, Re, Os, Tl and Pb, though seldom with some of them. Smaller ones, of up to about 7 meV per atom, also turned up with some of the other elements, most often Mo and W.", "caveats": ["Holding 4f in the core leaves false steps in formation energy. Beyond La's own error against measurement, our sesquioxides in plain r²SCAN are bound too weakly by 0.4 eV for each Pr, 0.25 for Nd and 0.1 for Sm, and too strongly by up to 0.1 for Tb to Er and 0.2 for Tm.", "The steps are smaller in alloys. The energy above competing phases mostly cancels these steps. A frozen 4f shell overstates the lanthanides' contraction. In our r²SCAN tests against measured cells, insulators' volumes were typically 2% too large with Pr or Nd and 1 to 2% too small with Dy to Tm, against 0.5% too large with Y, La or Lu.", "Tb's filled 4f level can really lie above the anions' bands, and narrow the gap greatly. Tb₂O₃'s measured optical gap is 3.8 eV (quoted by Gillen et al., arXiv:1208.0503), while in our test HSE06 gave 5.1 with that shell frozen.", "Our PAW files hold the 4f electrons of Tb in the core, as those of a trivalent ion, so its 4f moments and levels are left out unless a method treats that shell by name."]}, "notes": ["Tb is calculated as trivalent, with its 4f electrons held in the core, so their moment and levels are left out. Its PAW file is pslibrary's, regenerated by Quantum ESPRESSO 7.5's atomic code with an added f projector that was set by agreement with VASP.", "Holding 4f in the core leaves false steps in formation energy. Beyond La's own error against measurement, our sesquioxides in plain r²SCAN are bound too weakly by 0.4 eV for each Pr, 0.25 for Nd and 0.1 for Sm, and too strongly by up to 0.1 for Tb to Er and 0.2 for Tm. Gd's and Lu's, with 4f in the valence, are 0.15 and 0.2 too weak on that scale. The steps are smaller in alloys. The energy above competing phases mostly cancels these steps. A frozen 4f shell overstates the lanthanides' contraction. In our r²SCAN tests against measured cells, insulators' volumes were typically 2% too large with Pr or Nd and 1 to 2% too small with Dy to Tm, against 0.5% too large with Y, La or Lu. Tb's filled 4f level can really lie above the anions' bands, and narrow the gap greatly. Tb₂O₃'s measured optical gap is 3.8 eV (quoted by Gillen et al., arXiv:1208.0503), while in our test HSE06 gave 5.1 with that shell frozen.", "The dispersion term of r²SCAN+D4 can change abruptly with an atom's number of neighbours. As we scaled measured crystals' cells, this put steps of up to 36 meV per atom in the energies of some with Mn. We didn't check this crystal or its elements' references for such a step. One could make its cell and energy wrong."], "structure": {"cell": {"a": 5.819, "b": 7.359, "c": 5.26}, "sites": [["Tb", "4c", 0.0837, 0.25, 0.4813], ["Mn", "4a", 0, 0, 0], ["O", "4c", 0.4664, 0.25, 0.6091], ["O", "8d", 0.1755, 0.5525, 0.7028]], "relaxed_in": "r²SCAN+D4", "starting_structure": "a measured one from the Crystallography Open Database", "before_relaxation": {"space_group": "Pnma", "cell": {"a": 5.856, "b": 7.401, "c": 5.302}, "sites": [["Tb", "4c", 0.081, 0.25, 0.4836], ["Mn", "4a", 0, 0, 0], ["O", "4c", 0.4694, 0.25, 0.6083], ["O", "8d", 0.1733, 0.5523, 0.7085]]}}, "values": {"volume_Å3_per_atom": 11.26, "density_g_per_cm3": 7.72, "band_gap_eV": 0.91, "least_direct_gap_eV": 1.15, "magnetic_order_without_4f_moments": "antiferromagnetic", "net_spin_moment_without_4f_moments_μB_per_formula_unit": 0.0, "largest_atomic_spin_moment_without_4f_moments_μB": 3.23}, "measured": ["Measured at an unlisted temperature: a = 5.856 Å, b = 7.401 Å and c = 5.302 Å (Blasco et al., Physical Review B 62, 5609, 2000; COD 1525688). The relaxed volume is 2.0% smaller. In the measured cell, the relaxed fractional coordinates put every atom within 0.04 Å of its measured place."], "notes_on_the_results": {"notes": ["Relaxed TbMnO₃: space group Pnma, 20 atoms in the primitive cell, 11.26 Å³ per atom, 7.72 g/cm³", "Neighbours: Tb has 8 O at 2.26 to 2.57 Å [1 more O at 3.18 Å]. Mn has 6 O (2 at 1.91, 2 at 1.94 and 2 at 2.20 Å) [MnO₆ octahedron, uneven bonds, angles 86 to 94°]. O1 has 2 Mn at 1.94 Å (144° apart) and 2 Tb at 2.26 and 2.33 Å. O2 has 2 Mn at 1.91 and 2.20 Å and 3 Tb (1 at 2.31, 1 at 2.49 and 1 at 2.57 Å). The shortest Tb–Mn distance is 3.04 Å, Mn–Mn 3.68 Å and Tb–Tb 3.79 Å.", "Formation energy: −3.103 eV per atom, from hcp Tb (space group P6_3/mmc; taken without spin, though weak 5d moments would lower it by about 20 meV per atom), antiferromagnetic δ-Mn (space group Im-3m, not its usual form) and O₂ molecules.", "Magnetism: antiferromagnetic, with no net moment. Spins are opposed in all of the Mn–Mn pairs at 3.68 Å and in none at 3.92 Å. The spins form alternating (010) layers, 3.7 Å apart. The pairs that O bridges at over 140° are Mn–O–Mn at 3.68 Å (144°), all opposed; and Mn–O–Mn at 3.92 Å (145°), all parallel. The moments within atomic spheres, whose radii are about 0.4 of each atom's shortest bond and so grow with it, are Mn ±3.23, O2 ±0.06 μB. Tb's 4f moment is left out, since its 4f electrons are held in the core.", "This is the lowest state found from 17 collinear starts. On the structure relaxed from parallel spins, rougher runs with fewer k-points give the states these energies in meV per Mn, by the share of Mn–Mn pairs that are opposed: this order (all at 3.69 Å, none at 3.92 Å and none at 5.26 Å), −6.5; half at 3.69 Å, none at 3.92 Å and none at 5.26 Å, −3.3; parallel, 0; all at 3.69 Å, half at 3.92 Å and none at 5.26 Å, +3.3; all at 3.69 Å, all at 3.92 Å and none at 5.26 Å, +30. With each relaxed and with the full k-points, this state lies 7.1 meV per Mn below parallel spins. The list leaves out further states, from +4.8 up.", "Band gap (r²SCAN+D4): 0.91 eV, indirect, from a point near k = (0, 0.5, 0.31) to Γ. The least direct gap is 1.15 eV, at a point near k = (0, 0, 0.24). Here k is in the reciprocal axes of the conventional cell."]}, "run_times": {"this_calculation": ["Our DFT code, r²SCAN+D4 single point, 4 runs (20 atoms, spin-polarised): from 27 s (54 k-points) to 58 s (64 k-points, light settings) on 4 vCPUs, summing to 3.2 min.", "Our DFT code, r²SCAN+D4 single point, 23 runs (spin-polarised): from 5 s (20 atoms, 72 k-points, light settings) to 84 s (40 atoms, 96 k-points) on 16 vCPUs, summing to 9.5 min.", "Our DFT code, r²SCAN+D4 relaxation, 6 runs (spin-polarised): from 1.8 min (20 atoms, 192 k-points, 7 steps) to 4.3 min (40 atoms, 54 k-points, 7 steps) on 16 vCPUs, summing to 20 min.", "Our DFT code, r²SCAN+D4 single point with band energies, 3 runs (20 atoms, 192 k-points, spin-polarised): from 35 s (bands at 37 k-points) to 59 s (bands at 181 k-points) on 16 vCPUs, summing to 2.4 min.", "Together these used 8.7 vCPU-hours."]}}